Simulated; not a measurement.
{"formula": "ZnZrO3", "space_group": "R-3c", "property": "vacancy", "of": {"defect": "O vacancy", "charge": 0}, "method": {"name": "r²SCAN supercell, relaxed in a fixed cell", "program": "dft", "known_error": "In 25 pure metals the vacancy's energy was 0.3 eV from the measured one on average and up to 1.1 eV off, and O's in twelve oxides 0.8 eV and up to 1.9; no alloy or metallic compound was checked, and of magnetic compounds only two oxides, whose O vacancies were 0.3 and 0.9 eV too high."}, "notes": ["Only the neutral defect was calculated, though in a crystal with a gap a charged one may cost less.", "The remaining notes are on the crystal's structure and ground state.", "The gap in r²SCAN is typically 20 to 30% too narrow, by our tests."], "values": {"formation_energy_with_its_atom_put_in_its_element_eV": null, "element_as": null, "change_of_net_moment_muB": null}, "structure": {"cell": {"a": 5.346, "c": 14.573}, "sites": [["Zn", "6a", 0, 0, 0.25], ["Zr", "6b", 0, 0, 0], ["O", "18e", 0.3575, 0, 0.25]], "relaxed_in": "r²SCAN", "starting_structure": "a guess, made by putting other elements into a known structure and scaling its cell"}, "ground_state": {"method": "r²SCAN", "program": "dft", "energy_above_hull_meV_per_atom": 98, "magnetic_order": "none"}, "notes_on_the_results": {"notes": ["Its energy isn't settled. Of the 41 atoms over 5.0 Å away, it moves 4 by more than the 0.5 Å that is allowed. The largest such move is Zn's 0.62 Å, so the supercell may be too small for it, or the crystal unstable. The crystal itself has a lower form, into which the defect lets it relax. With the atom put back, the supercell of 80 atoms relaxes to 7 meV per atom under the crystal, or 0.60 eV in all. There Zn has moved furthest, by 0.64 Å, and to within 0.1 Å the space group is C2. In a supercell of 80 atoms that repeats every 10.7 Å, the calculation gave 5.23 eV for the vacancy, against O₂ molecules. The vacancy is set against the supercell relaxed without it, which lies 0.60 eV under the undistorted crystal. A lone vacancy's energy in this crystal may be very different, so nothing here counts as a value. A learned potential (PET-OMat) finds the crystal itself ready to distort, as DFT does, so DFT started from the undistorted crystal. Other minima weren't looked for, and one may be lower."]}, "run_times": {"this_property": ["The learned potential PET-OMat, relaxations of a supercell with a vacancy (79 atoms, 1 defect position): 64 s on 16 vCPUs (AMD EPYC).", "r²SCAN relaxation in a fixed cell, 2 runs (9 k-points): 36 s (80 atoms, 7 steps) and 53 s (79 atoms, 11 steps) on 16 vCPUs (AMD EPYC).", "r²SCAN single point, 4 runs: from 23 s (80 atoms, 16 k-points) to 33 s (79 atoms, 9 k-points, spin-polarised) on 16 vCPUs (AMD EPYC), summing to 1.9 min.", "r²SCAN single point, 2 runs (10 atoms): 7 s (128 k-points) and 7 s (72 k-points) on 4 vCPUs (AMD EPYC).", "Together these used 71 vCPU-minutes.", "Its runs, timed or not, include those on the perfect crystal, but not any shared ones behind its element's energy."]}}